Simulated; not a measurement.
{"formula": "Ag2PoI4", "space_group": "I4/m", "property": "relaxed structure and formation energy", "method": {"name": "r²SCAN+rVV10", "program": "our DFT code", "known_error": "On compounds with a large volume per atom in our tests, it missed measured formation enthalpies by 0.06 eV per atom and volumes by 1.7% on average."}, "notes": ["A learned potential took the relaxation's first steps, and DFT finished it. No distortion of lower symmetry was looked for, except any that an order of spins or orbitals brings, so the crystal may be unstable against one.", "The values with spin–orbit coupling rest on a further run, with no atom moved. All the others leave it out. In our tests on six compounds, our DFT code and VASP differed by 0.01 eV per atom on average in the coupling's effect on the formation energy.", "The hull is built from a list of measured and predicted phases of these elements, in the same method. Most of those were relaxed by a learned potential and then loosely by DFT, which in a few left the potential's cell as it was.", "In our tests the cohesive energies of 22 transition metals missed by 0.4 eV per atom on average, and a compound carries its elements' errors in proportion.", "Without spin–orbit coupling, which lowers free atoms of Tl, Pb, Bi and Po, the cohesive energy is too high.", "The density takes Po's mass number as 209.", "Rough estimates, from structures that learned potentials relaxed, put some other structures of this formula higher, and DFT didn't calculate them.", "Nearly all the compounds of Po from which the hull is built are copies of like elements' compounds, so a missing competing phase is likelier than usual.", "Polonium has no stable isotope, so this crystal is radioactive.", "r²SCAN+rVV10 puts Cu's and Ag's filled d levels too high, so such a compound's gap is typically 1 to 2 eV too narrow, and can close."], "values": {"formation_energy_eV_per_atom": -0.225, "energy_above_hull_meV_per_atom": 15, "cohesive_energy_eV_per_atom": 2.31, "band_gap_eV": 1.73, "gap_is_direct": false, "least_direct_gap_eV": 1.79, "density_g_per_cm3": 6.21, "volume_Å3_per_atom": 35.61, "magnetic_order": "none", "formation_energy_with_spin_orbit_eV_per_atom": -0.235, "band_gap_with_spin_orbit_eV": 1.76, "least_direct_gap_with_spin_orbit_eV": 1.82, "dimensions_of_bonding": 3, "is_polar": false, "nearest_neighbours_Å": {"Ag–I": 2.85, "Po–I": 3.05}, "neighbours": {"Ag": "4 I at 2.85 Å [AgI₄ tetrahedron, angles 97 to 116°]", "Po": "4 I at 3.05 Å [PoI₄ square]", "I": "2 Ag at 2.85 Å and 1 Po at 3.05 Å"}, "shortest_distances_of_other_pairs_Å": {"Ag–Ag": 3.79}, "lowest_mixture_of_other_formulas": [{"formula": "AgI", "space_group": "P6_3mc", "share_of_atoms": 0.571, "formation_energy_eV_per_atom": -0.269, "structure_is_from": "the Materials Project"}, {"formula": "PoI4", "space_group": "C2/c", "share_of_atoms": 0.306, "formation_energy_eV_per_atom": -0.23, "structure_is_by_analogy": true}, {"formula": "Po2I", "space_group": "Pnma", "share_of_atoms": 0.122, "formation_energy_eV_per_atom": -0.126, "structure_is_by_analogy": true}], "energy_above_that_mixture_meV_per_atom": 15}, "structure": {"cell": {"a": 8.105, "c": 7.589}, "sites": [["Ag", "4d", 0, 0.5, 0.25], ["Po", "2a", 0, 0, 0], ["I", "8h", 0.194, 0.3225, 0]], "relaxed_in": "r²SCAN+rVV10", "before_relaxation": {"source": "a guess, made by putting other elements into another crystal's structure, with its cell estimated from like compounds, by learned potentials and a fit to DFT's volumes", "space_group": "I4/m", "cell": {"a": 8.346, "c": 7.667}, "sites": [["Ag", "4d", 0, 0.5, 0.25], ["Po", "2a", 0, 0, 0], ["I", "8h", 0.1831, 0.3188, 0]]}}, "notes_on_the_results": {"notes": ["Through its 4 I, Ag shares edges with 2 Ag, and corners with 4 Po. Through its 4 I, Po shares corners with 8 Ag.", "The formation energy is relative to fcc Ag, simple cubic Po and solid I₂.", "The relaxed crystal is itself among the listed phases, one built by analogy with a form of Ag₂TeI₄.", "No moments survive from a start with parallel spins.", "The band gap is indirect, from the zone-boundary point k = (0.5, 0.5, 0.5) to a point near k = (0.53, 0.12, 0). The least direct gap lies at a point near k = (0.56, 0.11, 0). Here k is in the reciprocal axes of the conventional cell."]}, "run_times": {"relaxation_and_ground_state": ["The learned potential PET-MAD, first guess at the structure, which DFT may not use (7 atoms): 12 s on 4 vCPUs (AMD EPYC).", "Our DFT code, r²SCAN+rVV10 single point, 2 runs (7 atoms): 15 s (3×3×3 k-mesh) and 64 s (32 k-points, spin-polarised) on 4 vCPUs (Intel Xeon).", "Our DFT code, r²SCAN+rVV10 relaxation (7 atoms, 32 k-points, 9 steps): 2.2 min on 4 vCPUs (Intel Xeon).", "Our DFT code, r²SCAN+rVV10 relaxation (7 atoms, 192 k-points, 4 steps): 42 s on 16 vCPUs (Intel Xeon).", "Our DFT code, r²SCAN+rVV10 single point with band energies, 3 runs (7 atoms, 32 k-points): from 27 s (bands at 17 k-points) to 31 s (bands at 43 k-points) on 4 vCPUs (Intel Xeon), summing to 87 s.", "Our DFT code, r²SCAN+rVV10+SOC single point with band energies (7 atoms, 3×3×3 k-mesh, bands at 12 k-points): 43 s on 16 vCPUs (Intel Xeon).", "Together these used 43 vCPU-minutes."]}}